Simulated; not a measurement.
{"formula": "YAl3N4", "space_group": "Cm", "property": "a dopant's or impurity's charge states, levels and formation energy", "of": {"defect": "interstitial Ni"}, "series": ["Guests between the atoms in YAl3N4 (Cm)", "Ni between the atoms in different crystals"], "results": {"r²SCAN": {"method": {"name": "r²SCAN supercell at one k-point, searched from several starting structures in PBEsol, with more supplied afterwards, corrected for its size, and set against HSE06's band edges, with the energies of the states that are stable or nearly so from a larger supercell of 144 atoms", "program": "VASP 6.6.1 for the supercells and the alignment of the band edges, and our DFT code for the host's permittivities, gap in HSE06 and competing phases, with our own scripts for the search, the relaxations and the size correction", "known_error": "As it's run here, against 10 measured levels of interstitials (all in Si or Ge), this method was 0.08 eV off on average, or 7% of the gap (18% at worst), where guessing mid-gap is 27% off. Any that it didn't find in the gap (2) count as at its edge. That passed our mark. The tests of the method as it's run here weren't blind: the calculation, and our rules for which values count, were refined after results on those cases had been seen, though nothing was fitted to them. Formation energies were checked only for 8 interstitial 3d metals in Si, and were 0.43 eV (16%) from measured ones on average, and mostly too low.", "formation_energies": "They are VASP's, all lowered by 0.01 eV, which is our DFT code's difference from it on single points at a charge of +1, each with its own elements. That is because VASP's PAW files here are lighter."}, "values": {"host_band_gap_in_HSE06_eV": 3.71, "stable_charges": [3, 2, 1, 0], "transition_levels": [{"charges": "+3/+2", "above_valence_band_eV": 0.15, "below_conduction_band_eV": 3.56}, {"charges": "+2/+1", "above_valence_band_eV": 1.55, "below_conduction_band_eV": 2.16}, {"charges": "+1/0", "above_valence_band_eV": 2.67, "below_conduction_band_eV": 1.04}], "formation_energy_with_fermi_level_at_valence_band_top_eV": {"+3": -2.47, "+2": -2.32, "+1": -0.77, "0": 1.9, "-1": 6.09, "-2": 9.32}, "formation_energy_with_fermi_level_in_mid_gap_eV": 1.09, "growth_for_these_energies": {"favours_the_defect": "most", "chemical_potentials_from_elements_at_0_K_eV": {"Ni": 0.0}, "in_equilibrium_with": ["elemental Ni"]}, "unpaired_electrons": {"+3": 3, "+2": 2, "+1": 1, "0": 0}, "capture_of_a_carrier": {"charge_before": 2, "captures": "electron", "zero_phonon_line_eV": 2.16, "relaxation_energy_eV": 0.83, "mean_phonon_energy_meV": 51, "huang_rhys_factor": 16.3, "classical_barrier_to_nonradiative_capture_eV": 0.53, "emission_peak_if_radiative_eV": 1.32, "emission_width_at_300_K_eV": 0.56}, "further_charges_may_be_stable": true}, "bader_charges": {"method": "Bader's partition of r²SCAN's density in our DFT code, on VASP's structures and spins, in units of e. They are usually much smaller than formal charges.", "by_the_cell's_charge": {"+3": {"guest": 1.05, "nearest_neighbours": [{"element": "N", "count": 3, "mean_charge": -2.05, "in_the_perfect_crystal": -2.24}]}, "+2": {"guest": 0.92, "nearest_neighbours": [{"element": "N", "count": 3, "mean_charge": -2.17, "in_the_perfect_crystal": -2.24}]}, "+1": {"guest": 0.5, "nearest_neighbours": [{"element": "N", "count": 3, "mean_charge": -2.21, "in_the_perfect_crystal": -2.24}]}, "0": {"guest": -0.27, "nearest_neighbours": [{"element": "Al", "count": 1, "mean_charge": 2.48, "in_the_perfect_crystal": 2.49}, {"element": "N", "count": 2, "mean_charge": -2.23, "in_the_perfect_crystal": -2.42}]}}}, "second_code": {"method": "Our DFT code repeated the stable states in r²SCAN as single points on VASP's structures and spins, with its own PAW files and its own energies of the elements. It then searched each for a lower electronic state, with the spin free and the atoms held. The structures, the band edges, any change in a larger supercell and any hydrogen-like estimate are taken from the first calculation, so those aren't checked.", "levels_above_valence_band": {"(+3/+2)": {"VASP_eV": 0.15, "dft_eV": 0.16, "difference_as_percent_of_the_gap": 0.4}, "(+2/+1)": {"VASP_eV": 1.55, "dft_eV": 1.61, "difference_as_percent_of_the_gap": 1.5}, "(+1/0)": {"VASP_eV": 2.67, "dft_eV": 2.71, "difference_as_percent_of_the_gap": 1.2}}, "formation_energy_from_the_elements_in_mid_gap": {"VASP_eV": 1.09, "dft_eV": 1.09, "difference_as_percent": -0.5}, "search_by_charge": {"+3": "It found no state more than 0.05 eV lower.", "+2": "It found no state more than 0.05 eV lower.", "+1": "It found no state more than 0.05 eV lower.", "0": "It found no state more than 0.05 eV lower."}}, "g0w0": {"method": "Our DFT code ran G₀W₀ from r²SCAN, without spin–orbit coupling, on the host's own cell, with a k-mesh of 4×3×4, and on the defect's closed shells, with the supercell's 72 sites and one k-point. A closed shell's quasiparticle gives the level with the atoms held, and our own code corrects that for the cell's size, taking its charge as a point. VASP's energy of the relaxation that follows is added where an electron leaves, and subtracted where one arrives. A level that takes several electrons at once is the mean of its steps. These levels weren't converged in the cell's size or checked against measurements, and a d or f level can depend strongly on the functional from which G₀W₀ starts.", "host's_gap_eV": 4.09, "levels": {"(+1/0)": {"r²SCAN's_level_as_percent_of_HSE06's_gap": 72, "G₀W₀'s_level_above_its_valence_band_eV": 2.88, "as_percent_of_its_gap": 70, "steps": [{"from_charge": 0, "to_charge": 1, "G₀W₀'s_level_with_the_atoms_held_eV": 1.31, "r²SCAN's_relaxation_energy_in_the_first_supercell_eV": 1.12, "change_in_a_larger_supercell_eV": 0.46}]}}}}, "HSE06": {"method": {"name": "HSE06 supercell at one k-point, with the atoms relaxed from where r²SCAN left them after a search in PBEsol, and corrected for its size, with r²SCAN's changes of energy in a larger supercell of 144 atoms", "program": "Our DFT code, after the semilocal runs in VASP 6.6.1, with our own scripts for the search, the relaxations and the size correction", "known_error": "As it's run here, against 9 measured levels of interstitials (all in Si or Ge), this method was 0.13 eV off on average, or 12% of the gap (28% at worst), where guessing mid-gap is 26% off. Any that it didn't find in the gap (2) count as at its edge. That missed our pass mark, since it lacked over a fifth of the levels. It gave no value for 1 more. The tests of the method as it's run here weren't blind: the calculation, and our rules for which values count, were refined after results on those cases had been seen, though nothing was fitted to them."}, "values": {"stable_charges": null, "transition_levels": null}}, "DD-RSH-CAM": {"method": {"name": "DD-RSH-CAM supercell at one k-point, with the atoms relaxed from where r²SCAN left them after a search in PBEsol, and corrected for its size, with r²SCAN's changes of energy in a larger supercell of 144 atoms", "program": "Our DFT code, after the semilocal runs in VASP 6.6.1, with our own scripts for the search, the relaxations and the size correction", "known_error": "As it's run here, against 9 measured levels of interstitials (all in Si or Ge), this method was 0.23 eV off on average, or 20% of the gap (54% at worst), and mostly too high, where guessing mid-gap is 26% off. Any that it didn't find in the gap (2) count as at its edge. That missed our pass mark, since it lacked over a fifth of the levels. It gave no value for 1 more. The tests of the method as it's run here weren't blind: the calculation, and our rules for which values count, were refined after results on those cases had been seen, though nothing was fitted to them."}, "values": {"stable_charges": null, "transition_levels": null}}}, "agreement": "This defect has settled charges or levels only in r²SCAN, so no other functional confirms them.", "formation_energy_from_the_elements_in_mid_gap": {"about": "The guest comes from its element at 0 K, and any atom that it replaces returns to its own, so no compound limits their chemical potentials. The Fermi level is in the middle of HSE06's gap, and each method has its own lowest charge there. The elements have r²SCAN's structures and magnetic orders in each method, but for weak moments and moves worth under 0.05 eV, and any change that r²SCAN found in a larger supercell is added in each, unless the notes on HSE06 say otherwise. Unless it's noted otherwise, the r²SCAN and rev-vdW-DF2 values are VASP's, shifted by our DFT code's difference from it on single points in r²SCAN. The HSE06 value comes from the same code and supercells as its levels, with no dispersion forces. The rev-vdW-DF2 value comes from single points in VASP on r²SCAN's structures and spins, at each charge within 0.5 eV of the lowest in r²SCAN. HSE06's and rev-vdW-DF2's formation energies haven't been checked against measurements.", "r²SCAN": {"program": "VASP, shifted towards our DFT code", "charge": 1, "energy_eV": 1.09}, "HSE06": {"no_value": "It isn't settled in this method."}, "rev-vdW-DF2": {"program": "VASP, shifted towards our DFT code", "charge": 1, "energy_eV": 1.72}, "agreement": {"on_the_sign": "they agree", "spread_eV": 0.63, "spread_as_percent_of_the_mean_size": 45}}, "explaining_quantities": {"about": "These are for the first supercell, and the charges that came out stable, except those whose energy is only an estimate. Each functional relaxes from the last one's structure, and stops once it's predicted to gain under 8 meV more (16 in r²SCAN, after its first step), so distances may be a few hundredths of an Å off its own minimum, or still the last one's. One k-point can split bonds that should be equal, by as much as 6% for a soft centre in a narrow gap, and so a splitting of that size doesn't show a real distortion. A guest's move off its site may be false too. Orbitals are Kohn–Sham ones at the supercell's one k-point, which misses the band edges, and count from that functional's own valence-band top with no correction for the cell's charge, so they aren't transition levels. The nearest atoms needn't all be bonded.", "host_band_edges_on_r²SCAN's_structure_with_the_mean_potentials_aligned": {"r²SCAN": {"valence_band_top_eV": 0.0, "conduction_band_bottom_eV": 2.99}, "HSE06": {"valence_band_top_eV": -0.67, "conduction_band_bottom_eV": 3.04}}, "host_static_permittivity_in_r²SCAN_principal_values": [9.7, 9.8, 11.6], "r²SCAN": {"moments_and_shares": "within VASP's atomic spheres", "by_charge": {"+3": {"nearest_atoms_Å": {"N": [1.86, 1.9, 1.9, 2.39]}, "largest_move_of_a_host_atom_Å": 2.31, "the_cell's_moment_μB": 3, "moment_on_the_guest_μB": 1.64, "highest_filled_orbital": {"eV": 0.06, "percent_on_the_guest": 3}, "lowest_empty_orbital": {"eV": 0.52, "percent_on_the_guest": 55}}, "+2": {"nearest_atoms_Å": {"N": [1.85, 2.0, 2.0, 2.35]}, "largest_move_of_a_host_atom_Å": 2.24, "the_cell's_moment_μB": 2, "moment_on_the_guest_μB": 1.46, "highest_filled_orbital": {"eV": 0.34, "percent_on_the_guest": 40}, "lowest_empty_orbital": {"eV": 1.7, "percent_on_the_guest": 80}}, "+1": {"nearest_atoms_Å": {"N": [1.84, 1.99, 1.99], "Al": [2.55]}, "largest_move_of_a_host_atom_Å": 2.02, "the_cell's_moment_μB": 1, "moment_on_the_guest_μB": 0.84, "highest_filled_orbital": {"eV": 1.45, "percent_on_the_guest": 82}, "lowest_empty_orbital": {"eV": 2.91, "percent_on_the_guest": 79}}, "0": {"nearest_atoms_Å": {"N": [1.86, 2.0], "Al": [2.27, 2.35]}, "largest_move_of_a_host_atom_Å": 1.18, "the_cell's_moment_μB": 0, "highest_filled_orbital": {"eV": 1.1, "percent_on_the_guest": 87}, "lowest_empty_orbital": {"eV": 3.62, "percent_on_the_guest": 9}}}}}, "structure": {"host": {"relaxed_in": "r²SCAN", "relaxed_by": "our DFT code", "cell": {"a": 11.845, "b": 3.271, "c": 5.736, "beta": 118.34}, "sites": [["Y", "2a", 0, 0, 0], ["Al", "2a", 0.2359, 0, 0.8852], ["Al", "2a", 0.4979, 0, 0.4855], ["Al", "2a", 0.7508, 0, 0.414], ["N", "2a", 0.053, 0, 0.6809], ["N", "2a", 0.3036, 0, 0.2896], ["N", "2a", 0.5731, 0, 0.2669], ["N", "2a", 0.7878, 0, 0.784]], "starting_structure": "an ordered model of a disordered alloy, made by putting other elements into a structure from the Materials Project or the Crystallography Open Database and relaxing it with the learned potential PET-OMat"}, "defect_in_r²SCAN": {"supercell_vectors_Å": [[0.0, -9.812, 0.0], [9.133, 0.0, 5.029], [-8.634, -4.906, 5.067]], "the_16_nearest_atoms_from_the_guest_by_charge_Å": {"+3": [["N", 1.04, 0.0, -1.54], ["N", -0.14, 1.39, 1.29], ["N", -0.14, -1.39, 1.29], ["N", -2.19, 0.0, -0.96], ["Y", -2.26, 0.0, 1.34], ["Al", 2.75, 0.0, -0.65], ["N", 2.54, 0.0, 1.36], ["Al", 1.68, -1.6, 1.96], ["Al", 1.68, 1.6, 1.96], ["Al", 0.9, 1.66, -2.54], ["Al", 0.9, -1.66, -2.54], ["Y", -0.49, -3.16, 0.04], ["Y", -0.49, 3.16, 0.04], ["Al", -1.7, 0.0, -2.88], ["Al", -0.74, -1.7, 3.0], ["Al", -0.74, 1.7, 3.0]], "+2": [["N", 1.09, -0.01, -1.5], ["N", -0.15, 1.4, 1.42], ["N", -0.15, -1.4, 1.43], ["N", -2.18, 0.0, -0.88], ["Y", -2.16, 0.0, 1.43], ["Al", 2.76, 0.0, -0.57], ["N", 2.56, 0.0, 1.45], ["Al", 1.66, 1.59, 2.03], ["Al", 1.66, -1.59, 2.03], ["Al", 0.94, 1.64, -2.45], ["Al", 0.95, -1.65, -2.46], ["Y", -0.45, 3.13, 0.14], ["Y", -0.45, -3.14, 0.14], ["Al", -1.68, 0.0, -2.78], ["Al", -0.73, 1.69, 3.12], ["Al", -0.73, -1.7, 3.12]], "+1": [["N", 0.8, -0.01, -1.66], ["N", -0.42, 1.42, 1.33], ["N", -0.41, -1.42, 1.33], ["Al", 2.45, 0.0, -0.7], ["Y", -2.32, 0.0, 1.13], ["N", 2.31, 0.0, 1.36], ["Al", 1.38, 1.59, 1.9], ["Al", 1.39, -1.59, 1.9], ["N", -2.75, 0.0, -1.1], ["Al", 0.63, 1.63, -2.58], ["Al", 0.63, -1.64, -2.58], ["Y", -0.75, 3.11, 0.0], ["Y", -0.75, -3.12, 0.0], ["Al", -2.03, 0.0, -2.89], ["Al", -1.04, 1.69, 3.0], ["Al", -1.04, -1.7, 3.0]], "0": [["N", -1.35, -0.74, -1.04], ["N", 1.3, 0.77, 1.32], ["Al", 1.92, -0.95, 0.74], ["Al", -2.12, 0.98, -0.19], ["Y", -0.51, 0.86, 2.64], ["N", 2.76, -0.85, -0.85], ["Y", 2.06, 0.78, -2.06], ["Al", -0.69, -0.76, -2.89], ["N", -1.38, 2.55, -1.03], ["Al", -1.94, -2.38, -0.14], ["Al", 1.8, 2.46, 0.71], ["N", -2.54, 0.9, 1.69], ["N", 1.28, -2.58, 1.36], ["N", 0.2, 0.88, -3.34], ["Y", -0.45, -2.37, 2.7], ["N", 2.63, 2.44, -0.87]]}}}, "notes": {"on all the methods": ["Charges from +4 to −2 were calculated, in a supercell of 72 atoms whose images lie 9.8 Å apart. There, at one mean-value k-point, away from Γ, VASP relaxed 215 defect structures with PBEsol, and then, with r²SCAN, the best at each charge that the defect held. A relaxation stops, often at its first step in the second functional, once it is predicted to gain under 4 meV more in the first or 8 meV in the second (16 after its first step), and that gain is counted. One that runs out of steps may have up to 50 meV left. The size correction (after Kumagai and Oba) uses a static permittivity of 9.7 to 11.6 by axis. Of the structures in PBEsol, 84 began from random places, at charges of +4, +3, +2, +1, 0, −1 and −2, and 15 of these came to no usable end. Where PBEsol left other forms near the best there, the lowest few were relaxed in r²SCAN too. Last, 14 in PBEsol began from the best structure of a nearby charge. That stage, with its finds carried to nearby charges, lowered the first supercell's own state by 0.21 eV at +2, 0.38 eV at +1, 0.32 eV at 0 and 0.09 eV at −1. Since the first supercell's size can decide between close structures, one more of them, at a charge of 0, was relaxed in r²SCAN in a larger one too. No clearly lower state came of that. After all that, three more structures were supplied, since other runs of ours suggested a lower state or a further stable charge. At +2 and +1 there were two that we had reached by relaxations, at this charge or others, from a starting structure with the guest in a host atom's place and that atom beside it. At +3 there was one that we had reached by relaxations, at this charge or others, from a structure that our searches by DFT had found for another guest in this crystal. Each was relaxed in r²SCAN in the first supercell and, if it was sound there, in the larger one, which decides. That lowered r²SCAN's own state by 1.04 eV at +3, 1.22 eV at +2 and 0.77 eV at +1. Each form that we had reached so was also tried in PBEsol at any nearby charge where it seemed promising, and only the best were supplied.", "But for what was supplied, only its likeliest places and some random ones were calculated, so a lower one may have been missed.", "A guest that takes a host atom's site, and leaves that atom between the others, can count as this defect too, but the search often misses such forms. The values aren't compared with those of the two as separate defects, which may cost less.", "Every value leaves out spin–orbit coupling, which in r²SCAN hardly changes the host's gap.", "The host was relaxed with its symmetry kept. On a coarser k-mesh that both codes took, VASP's gap with the supercell's PAW files differs from our DFT code's in HSE06 by −0.021 eV (−0.6%), and in DD-RSH-CAM by −0.032 eV (−0.8%).", "DD-RSH-CAM's share of exact exchange comes from the electronic permittivity in r²SCAN, and wasn't made self-consistent. Fitted to the screening in the random-phase approximation on r²SCAN's bands, its inverse range is 1.39 Å⁻¹.", "The search can still miss a lower structure. In 91 settled defects of a random sample, twelve further random starting structures at each charge that they held lowered the least energy at some Fermi level by over 0.1 eV in 11, in r²SCAN's first supercell. The median of those falls was 0.4 eV (17% of the gap), and the largest 1.9 eV. Counting unstable charges too, 27 of 424 states fell by over 0.1 eV. This record's values include no such further random structures.", "At a charge of +2, +1, 0 and −1, the stage with random starts replaced the search's earlier state, for a gain of under 0.5 eV. That earlier state may not have gone on to any larger supercell or hybrid, where it could be the lower. ", "To scale any error here, 0.1 eV is 2.7% of this crystal's gap in HSE06. The tests and other runs of ours that the methods' notes cite mostly used earlier builds of the programs."], "on r²SCAN": ["Aligned by the mean electrostatic potential, HSE06's valence-band top lies 0.67 eV below r²SCAN's, and its conduction-band bottom 0.05 eV above r²SCAN's, whose gap is 2.99 eV with the supercell's settings. Unless it is said below, a deep level stays put while those edges move, so its depth changes by that edge's shift.", "With r²SCAN, VASP also relaxed the states that are stable or nearly so in a larger supercell, of 144 atoms whose images lie 12.4 Å apart, and corrected them likewise. That changed their energies by +0.30 eV at +3, +0.19 eV at +2, −0.02 eV at +1, +0.44 eV at 0 and +0.44 eV at −2. The results include those changes, while the structures are the first cell's. Any other charge takes the change of the nearest one that was repeated. Counting from the valence-band top, the first cell alone gave (+3/+2) at 0.26 eV; (+2/+1) at 1.76 eV; (+1/0) at 2.21 eV. A still larger cell might move (+3/+2), (+2/+1) and (+1/0) by up to as much again, either way.", "No negative state was found to be stable in the gap (though −2 misses by under 0.01 eV).", "At a charge of +2, with two unpaired electrons and 78% of the atoms' spin on one Ni, it has 3 N at 1.85 to 2.00 Å, and one Y atom has moved 2.2 Å away from it. At a charge of +1, with one unpaired electron and 83% of the atoms' spin on one Ni, it has 3 N at 1.84 to 1.99 Å, and one Y atom has moved 2.0 Å away from it. At a charge of +3, with three unpaired electrons and 61% of the atoms' spin on one Ni, it has 3 N at 1.86 to 1.90 Å, and one Y atom has moved 2.3 Å away from it. At a charge of 0, it has 2 N at 1.86 to 2.00 Å and 1 Al at 2.27 Å, and 2 Al atoms have moved 1.1 to 1.2 Å off their sites.", "At a charge of −2 it or the atoms near it can rearrange, but the best such structure that was found misses being stable by 0.00 eV where it comes nearest: it has 2 N at 2.17 to 2.24 Å and 3 Al at 2.21 to 2.42 Å, and 2 N atoms have moved 0.9 Å off their sites.", "At a charge of +2 the defect can capture an electron from the conduction-band bottom, which frees 2.16 eV. The atoms then move, by 3.6 amu^½ Å in mass-weighted distance, and give 0.83 eV to phonons, so the emission peaks at 1.32 eV. That relaxation includes its change of +0.08 eV from the first supercell to the larger one in r²SCAN, since that cell changed the two charges' energies unequally. Of the first supercell's 0.75 eV, 0.18 eV is the correction for the cell's size, mostly for the ions' polarisation beyond it. The motion and its forces are only those within the cell. By the forces that set off that motion, the phonons' mean energy is 51 meV, and so the Huang–Rhys factor is 16. That makes the band 0.49 eV wide at half its height in the cold, and 0.56 eV at 300 K. The two states' parabolas cross 0.53 eV up, which is the classical barrier to capture without light. Any error in HSE06's gap passes into these energies. Stiff modes rule the phonons' mean energy, so the Huang–Rhys factor is a lower bound. This isn't the light of a transition within Ni's own d or f shells, which wasn't calculated. In our tests of an earlier version of this method in GaN, emission peaks were 0.15 to 0.9 eV too low, or 4 to 26% of its gap.", "Where Ni has a partly filled d or f shell, its levels are less sure, since r²SCAN misplaces such a shell. That near the valence-band top, and at so high a charge, (+3/+2) may not lie in the gap at all, given the error of the correction for the cell's size.", "With the Fermi level at the valence-band top, the formation energy is −1.10 eV at a charge of +4. By these runs that charge is never stable, and in a larger cell the defect may not keep it.", "With the Fermi level less than 1.16 eV above the valence-band top its energy is below zero, so it would form until it had pushed the Fermi level back.", "The size correction reaches 1.9 eV in the first supercell, so the energy at a charge of +3 is less sure. The level (+3/+2) lies inside r²SCAN's own valence band, and would leave the gap if it moved with that edge to HSE06's. By this method, the last hole at a charge of +3 is bound hardly more deeply, if at all, than one that traps itself in the perfect crystal, which gains perhaps 0.18 eV with its self-interaction avoided. So it may belong or pass to the host, and that charge may not be stable. HSE06 often makes so wide a gap too narrow, by a few tenths of an eV or, in the widest, by over 2 eV, so levels may lie further from one edge or both than is given, and one just inside the true gap may be missed. The edges' error also passes into the formation energies of charged states, and of those with a shallow or localised carrier.", "The search was cut short on the side of more negative charges, so one that isn't counted may be stable near the conduction band.", "The chemical potentials rest on energies at 0 K in r²SCAN, by our DFT code, of the elements, the host and any competing phases, each relaxed within its symmetry and searched for lower magnetic states in small cells. Those phases were picked from lists of known and predicted crystals by earlier calculations and learned potentials' estimates, so one may have been missed. Unmeasured cells that seem to be only the host with a little of the guest weren't counted.", "At a charge of +3 and +2 it has in effect taken one Y's site in the first supercell, so the atom without a site is the host's.", "At a charge of +1 it has pushed one Y so far that it may have taken that atom's site, and left that atom as the interstitial. The two may then cost less apart.", "Only the nearest neighbours are listed, so longer bonds may be left out."], "on HSE06": ["Our DFT code then relaxed the perfect cell and seven of the defect's structures in HSE06, on the same lattice. The perfect cell's atoms moved by up to 0.01 Å, which gained 0.02 eV, and the defect's structures were given the same moves beforehand. The valence-band top and the gap of 3.73 eV are HSE06's by our DFT code for the crystal's own cell, whose atoms were relaxed likewise, but on a k-mesh and with its symmetry kept. That widened the gap by 0.02 eV.", "At each structure's end our DFT code searched for a lower electronic state, with the net spin free. The atoms were held in that search, so it can miss a state that is lower only once they have moved. For the states that count it found none more than 0.03 eV lower.", "This hybrid was run on no supplied structure.", "With r²SCAN, VASP also relaxed the states that are stable or nearly so in a larger supercell, of 144 atoms whose images lie 12.4 Å apart, and corrected them likewise. That changed their energies by +0.30 eV at +3, +0.19 eV at +2, −0.02 eV at +1, +0.44 eV at 0 and +0.44 eV at −2. HSE06 wasn't run in that cell, and its energies at those charges are given the same changes. A still larger cell might move a level by up to as much again, either way. Any other charge takes the change of the nearest one that was repeated. But the hybrid's state takes −0.11 eV at +3, +0.10 eV at +2 and +0.24 eV at +1 instead, which is r²SCAN's change for another of its structures or spins.", "Its levels in HSE06 aren't settled, since not every run finished soundly.", "Counting from the valence-band top, the study from r²SCAN's energies, in HSE06's gap of 3.71 eV on r²SCAN's structure, has (+3/+2) at 0.15 eV; (+2/+1) at 1.55 eV; (+1/0) at 2.66 eV.", "These further numbers aren't settled. A state at a charge of −2 isn't counted, since in the hybrid even the atoms far from the defect moved a long way. If it is counted, then by HSE06's own states, at +4, +3, +2, +1, 0, −1 and −2, (+2/+1) lies 1.01 eV above the valence-band top, (+1/0) lies 1.47 eV below the conduction-band bottom and (0/−2) lies 0.15 eV below the conduction-band bottom."], "on DD-RSH-CAM": ["Our DFT code then relaxed the perfect cell and seven of the defect's structures in DD-RSH-CAM, on the same lattice. The perfect cell's atoms moved by up to 0.01 Å, which gained 0.03 eV, and the defect's structures were given the same moves beforehand. The valence-band top and the gap of 4.26 eV are DD-RSH-CAM's by our DFT code for the crystal's own cell, whose atoms were relaxed likewise, but on a k-mesh and with its symmetry kept. That widened the gap by 0.04 eV. DD-RSH-CAM's share of exact exchange falls from 100% at short range to 20% at long range, which is the inverse of the crystal's electronic permittivity, and is half way between at 0.3 Å.", "At each structure's end our DFT code searched for a lower electronic state, with the net spin free. The atoms were held in that search, so it can miss a state that is lower only once they have moved. At a charge of +4 the state that counts is that search's, with opposed moments and no net spin, and lies 0.77 eV below the state with no net spin from which the search began, which is part of its gain on relaxing. At a charge of 0 the state that counts is that search's, with opposed moments and no net spin, and lies 0.12 eV below the state with no net spin from which the search began, which is part of its gain on relaxing.", "This hybrid was run on no supplied structure.", "With r²SCAN, VASP also relaxed the states that are stable or nearly so in a larger supercell, of 144 atoms whose images lie 12.4 Å apart, and corrected them likewise. That changed their energies by +0.30 eV at +3, +0.19 eV at +2, −0.02 eV at +1, +0.44 eV at 0 and +0.44 eV at −2. DD-RSH-CAM wasn't run in that cell, and its energies at those charges are given the same changes. A still larger cell might move a level by up to as much again, either way. Any other charge takes the change of the nearest one that was repeated. But the hybrid's state takes −0.11 eV at +3, +0.10 eV at +2 and +0.24 eV at +1 instead, which is r²SCAN's change for another of its structures or spins.", "Its levels in DD-RSH-CAM aren't settled, since not every run finished soundly.", "Counting from the valence-band top, the study from r²SCAN's energies, in HSE06's gap of 3.7 eV, has (+3/+2) at 0.15 eV; (+2/+1) at 1.55 eV; (+1/0) at 2.66 eV. That puts (+3/+2) 3.56 eV, (+2/+1) 2.16 eV and (+1/0) 1.05 eV below HSE06's conduction-band bottom.", "These further numbers aren't settled. A state at a charge of −1 isn't counted, since in the hybrid even the atoms far from the defect moved a long way. A state at a charge of −2 isn't counted, since our DFT code's search led to an electronic state 0.78 eV lower, for which there is no sound result. If they are counted, then by DD-RSH-CAM's own states, at +4, +3, +2, +1, 0, −1 and −2, (+2/+1) lies 1.81 eV below the conduction-band bottom, (+1/0) lies 0.55 eV below the conduction-band bottom, (0/−1) lies 0.17 eV below the conduction-band bottom and (−1/−2) lies 0.04 eV below the conduction-band bottom."]}, "run_times": ["HSE06 single point, with a search for lower states, in our DFT code (72 atoms): 175 s on 8 vCPUs (AMD EPYC).", "HSE06 relaxation, with a search for lower states, in our DFT code, 8 runs (72 to 73 atoms): 117 to 1,000 s each on 8 vCPUs (AMD EPYC, Intel Xeon).", "HSE06 band edges of the host in our DFT code (8 atoms): 15 s on 16 vCPUs (AMD EPYC).", "HSE06 relaxation of the host's own cell in our DFT code (8 atoms): 34 s on 8 vCPUs (AMD EPYC).", "HSE06 band edges of the host in our DFT code (8 atoms): 35 s on 8 vCPUs (Intel Xeon).", "DD-RSH-CAM single point, with a search for lower states, in our DFT code (72 atoms): 261 s on 8 vCPUs (AMD EPYC).", "DD-RSH-CAM relaxation, with a search for lower states, in our DFT code, 8 runs (72 to 73 atoms): 179 to 5,411 s each on 8 vCPUs (AMD EPYC, Intel Xeon).", "DD-RSH-CAM band edges of the host in our DFT code (8 atoms): 25 s on 16 vCPUs (AMD EPYC).", "DD-RSH-CAM relaxation of the host's own cell in our DFT code (8 atoms): 42 s on 8 vCPUs (AMD EPYC).", "DD-RSH-CAM band edges of the host in our DFT code (8 atoms): 39 s on 8 vCPUs (AMD EPYC).", "r²SCAN single point, with a search for lower states, in our DFT code, 5 runs (72 to 73 atoms): 29 to 235 s each on 8 vCPUs (AMD EPYC, AMD EPYC 9755, Intel Xeon).", "r²SCAN single point of a reference in our DFT code (1 atoms): 12 s on 8 vCPUs (Intel Xeon).", "G₀W₀ of the host in our DFT code (8 atoms): 34 s on 16 vCPUs (Intel Xeon).", "G₀W₀ of a doped supercell in our DFT code (73 atoms): 66 s on 16 vCPUs (Intel Xeon)."]}